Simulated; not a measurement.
{"material": "amorphous La₀.₅Ta₀.₅O₁.₂₂N₀.₅₂ on 4H-SiC", "family": "amorphous insulators on GaN and silicon carbide", "design": {"channel": "4H-SiC", "host": "Ta", "guest": "La", "share": 0.5, "nitrogen": 0.3}, "what": "one cell of amorphous La₀.₅Ta₀.₅O₁.₂₂N₀.₅₂", "formula": "La17Ta17N18O41", "method": "Quenched from the melt with the learned potential PET-MAD, which also gave the vibrations, and relaxed with its cell in r²SCAN (our DFT code). The gap with vibrations is from one snapshot, so its difference from the gap at rest is noisy. A gap is at Γ. It passes over one filled level for every 20 anions, and up to as many empty ones that are spread over fewer than ten atoms. The optical permittivity is from r²SCAN in VASP.", "check_against_measurements": {"summary": "Barriers for holes were compared with 18 photoemission values from three groups, mostly of simple oxides on GaN. A change of insulator within one group's values was 0.63 eV off, against 1.03 eV for predicting no change, but among the metal oxides alone it was hardly better than predicting no change. Barriers for electrons failed the same check (1.6 eV off, no better than no change), and oxynitrides, the interface's own dipole and the other properties are unchecked.", "properties": {"barrier for holes": {"bar": "missed, with an error in a change of 0.63 eV, where 0.5 was allowed and predicting no change gives 1.03", "least_change_taken_as_resolved": "0.65 eV"}}, "failed": {"barrier for electrons": "an error in a change of 1.63 eV, against a bar of 0.50 and 1.60 for predicting no change"}}, "known_limit": "Against 12 measured cases on GaN and SiC, ten of this method's conduction edges were within about 0.8 eV, as often high as low. MgO's was about 3 eV too low, and that of an oxide of Al and Ti 1.5 eV too high. So a change in the barrier for electrons between insulators was no better than predicting none.", "caveats": ["By our own rule, a cell is partly crystallised if its cations' strongest Bragg peak is over half a perfect crystal's. Glassy ones have 0.15 to 0.4 of it, and some lie between.", "The hybrid's gaps of these glasses can miss those of real films by about 2 eV either way. Silica's is 9.9 eV against a measured 8.9 (Afanas'ev and Stesmans, 2000), and MgO's barriers on GaN are 2.3 eV for holes and 0.1 for electrons, against a measured 1.2 and 2.8 (Supardan and colleagues, 2019)."], "quench_ps": 14.1, "partly_crystallised": false, "density_g_cm3": 7.42, "optical_permittivity_zz": 5.167, "gap_ev": {"r2scan": 3.022, "hse06": 3.876, "dielectric_dependent_pbe0": 4.178, "dielectric_dependent_pbe0_with_vibrations": 4.014}, "cations": {"La": {"anions_around": 7.235, "median_bond_angstrom": 2.544}, "Ta": {"anions_around": 5.294, "median_bond_angstrom": 1.989}}, "largest_force_left_ev_angstrom": 0.053, "structure_from_learned_potential": {"lattice_angstrom": [[11.338, 0.0, 0.0], [0.0, 11.338, 0.0], [0.0, 0.0, 11.338]], "sites_fractional": [["O", 0.6983, 0.1579, 0.4051], ["O", 0.3083, 0.7863, 0.8568], ["O", 0.0842, 0.966, 0.8003], ["La", 0.3044, 0.9154, 0.3464], ["O", 0.4562, 0.5494, 0.5168], ["La", 0.2069, 0.5858, 0.3077], ["Ta", 0.36, 0.6511, 0.6016], ["La", 0.5623, 0.4585, 0.3559], ["N", 0.0481, 0.1202, 0.9769], ["O", 0.7982, 0.4326, 0.3213], ["O", 0.9067, 0.9839, 0.4327], ["N", 0.4329, 0.7385, 0.2515], ["O", 0.9276, 0.0073, 0.1467], ["La", 0.7173, 0.8472, 0.9927], ["Ta", 0.8463, 0.3119, 0.7638], ["O", 0.7818, 0.1892, 0.1598], ["N", 0.9441, 0.1652, 0.7217], ["O", 0.744, 0.5432, 0.5835], ["N", 0.5032, 0.0763, 0.6133], ["Ta", 0.5865, 0.7858, 0.3101], ["La", 0.3442, 0.2489, 0.8652], ["O", 0.4483, 0.9937, 0.2161], ["O", 0.2808, 0.9052, 0.0803], ["O", 0.0879, 0.8624, 0.5707], ["O", 0.3751, 0.1808, 0.0782], ["O", 0.0898, 0.5028, 0.9659], ["O", 0.7576, 0.4473, 0.8301], ["Ta", 0.8857, 0.1427, 0.0291], ["O", 0.6653, 0.6486, 0.353], ["O", 0.289, 0.0307, 0.4981], ["La", 0.8987, 0.5805, 0.9159], ["O", 0.591, 0.8862, 0.7938], ["O", 0.417, 0.2535, 0.309], ["N", 0.2509, 0.7112, 0.4791], ["O", 0.3735, 0.4063, 0.0111], ["Ta", 0.7786, 0.377, 0.1652], ["Ta", 0.3808, 0.7494, 0.0921], ["N", 0.9411, 0.7023, 0.6903], ["O", 0.5385, 0.3024, 0.8355], ["O", 0.7045, 0.834, 0.2019], ["Ta", 0.0643, 0.4112, 0.103], ["Ta", 0.6396, 0.1741, 0.5525], ["N", 0.7373, 0.2868, 0.643], ["N", 0.45, 0.6013, 0.7612], ["Ta", 0.7791, 0.6806, 0.6707], ["La", 0.5933, 0.1416, 0.2308], ["Ta", 0.9912, 0.9635, 0.2955], ["O", 0.1363, 0.0304, 0.2992], ["O", 0.1379, 0.3117, 0.8229], ["Ta", 0.47, 0.7597, 0.8311], ["La", 0.5845, 0.4713, 0.9796], ["Ta", 0.0873, 0.6934, 0.5699], ["O", 0.3966, 0.0492, 0.8791], ["La", 0.3235, 0.2247, 0.5114], ["La", 0.0662, 0.9026, 0.0035], ["La", 0.9241, 0.4301, 0.4916], ["O", 0.5858, 0.0561, 0.0344], ["N", 0.4366, 0.8048, 0.6471], ["Ta", 0.1586, 0.4143, 0.6764], ["O", 0.7295, 0.8187, 0.597], ["La", 0.2764, 0.566, 0.9034], ["Ta", 0.5711, 0.9178, 0.6039], ["O", 0.5313, 0.3082, 0.5202], ["Ta", 0.0808, 0.143, 0.8089], ["La", 0.2631, 0.9425, 0.6825], ["La", 0.5715, 0.4397, 0.6791], ["La", 0.862, 0.6618, 0.2438], ["N", 0.1908, 0.3419, 0.1912], ["N", 0.0124, 0.6099, 0.4469], ["N", 0.1963, 0.5898, 0.6786], ["O", 0.4903, 0.859, 0.9991], ["La", 0.9119, 0.9543, 0.6352], ["O", 0.7905, 0.2274, 0.9043], ["N", 0.6078, 0.3586, 0.162], ["Ta", 0.4154, 0.0163, 0.0461], ["N", 0.7763, 0.5285, 0.0853], ["N", 0.5551, 0.8909, 0.4357], ["O", 0.7212, 0.686, 0.8284], ["O", 0.8191, 0.0079, 0.9371], ["La", 0.6256, 0.1045, 0.8396], ["O", 0.3835, 0.4827, 0.2555], ["N", 0.1355, 0.3631, 0.5244], ["O", 0.0219, 0.5299, 0.2085], ["O", 0.9686, 0.4212, 0.7044], ["O", 0.3239, 0.3697, 0.6874], ["O", 0.9096, 0.7593, 0.0226], ["O", 0.2273, 0.1369, 0.7122], ["Ta", 0.3543, 0.336, 0.1728], ["O", 0.7174, 0.0389, 0.6393], ["O", 0.0257, 0.8068, 0.2627], ["N", 0.9305, 0.3209, 0.071], ["N", 0.4663, 0.646, 0.9878], ["O", 0.2375, 0.6634, 0.0982]]}, "structure_after_r2scan": {"lattice_angstrom": [[11.114, -0.175, 0.002], [-0.175, 11.346, 0.356], [0.002, 0.356, 11.276]], "sites_fractional": [["O", 0.7148, 0.1859, 0.3833], ["O", 0.3085, 0.772, 0.8553], ["O", 0.0656, 0.9706, 0.8033], ["La", 0.2832, 0.909, 0.3542], ["O", 0.431, 0.5581, 0.5128], ["La", 0.2415, 0.5572, 0.342], ["Ta", 0.3566, 0.6583, 0.6116], ["La", 0.5778, 0.5043, 0.3607], ["N", 0.0572, 0.1398, 0.9689], ["O", 0.7894, 0.4457, 0.3201], ["O", 0.8893, 0.9765, 0.4333], ["N", 0.4471, 0.6943, 0.2685], ["O", 0.9205, 0.0258, 0.1485], ["La", 0.7156, 0.8657, 0.9963], ["Ta", 0.8588, 0.3323, 0.7388], ["O", 0.7349, 0.2039, 0.1034], ["N", 0.937, 0.1822, 0.7005], ["O", 0.6912, 0.568, 0.5668], ["N", 0.5072, 0.0915, 0.6028], ["Ta", 0.5827, 0.8113, 0.302], ["La", 0.3372, 0.246, 0.8755], ["O", 0.4581, 0.9259, 0.2062], ["O", 0.2711, 0.8904, 0.084], ["O", 0.0779, 0.8567, 0.5736], ["O", 0.3856, 0.1559, 0.082], ["O", 0.0717, 0.4887, 0.9843], ["O", 0.7723, 0.4891, 0.7858], ["Ta", 0.8979, 0.1661, 0.0324], ["O", 0.6948, 0.6864, 0.3256], ["O", 0.2912, 0.015, 0.5032], ["La", 0.9074, 0.5962, 0.9183], ["O", 0.5895, 0.9082, 0.7947], ["O", 0.4145, 0.1855, 0.3017], ["N", 0.2442, 0.7199, 0.4889], ["O", 0.3882, 0.3916, 0.0104], ["Ta", 0.7612, 0.3655, 0.1749], ["Ta", 0.3863, 0.7354, 0.1111], ["N", 0.9238, 0.6931, 0.6959], ["O", 0.5404, 0.2967, 0.8431], ["O", 0.6941, 0.8965, 0.1987], ["Ta", 0.0688, 0.3977, 0.133], ["Ta", 0.6458, 0.1894, 0.5334], ["N", 0.7246, 0.2907, 0.6467], ["N", 0.4521, 0.5946, 0.7676], ["Ta", 0.7546, 0.6607, 0.6855], ["La", 0.6017, 0.1024, 0.2298], ["Ta", 0.9846, 0.9809, 0.3012], ["O", 0.1288, 0.0557, 0.3188], ["O", 0.1339, 0.3183, 0.8074], ["Ta", 0.4794, 0.7561, 0.8337], ["La", 0.5872, 0.477, 0.9661], ["Ta", 0.0734, 0.6879, 0.575], ["O", 0.3624, 0.0374, 0.8764], ["La", 0.3313, 0.217, 0.4942], ["La", 0.0652, 0.9183, 0.0175], ["La", 0.9561, 0.403, 0.4476], ["O", 0.5799, 0.0435, 0.0164], ["N", 0.4395, 0.8101, 0.6553], ["Ta", 0.1726, 0.4151, 0.6585], ["O", 0.7168, 0.815, 0.6216], ["La", 0.2734, 0.5582, 0.9222], ["Ta", 0.5737, 0.9294, 0.6047], ["O", 0.5352, 0.3182, 0.4963], ["Ta", 0.0724, 0.1463, 0.793], ["La", 0.2578, 0.9396, 0.6937], ["La", 0.5487, 0.4301, 0.6693], ["La", 0.8915, 0.6611, 0.257], ["N", 0.2159, 0.3379, 0.1732], ["N", 0.997, 0.6168, 0.449], ["N", 0.1939, 0.5845, 0.686], ["O", 0.4875, 0.8451, 0.9928], ["La", 0.901, 0.938, 0.6386], ["O", 0.8349, 0.2765, 0.9003], ["N", 0.5814, 0.3621, 0.1765], ["Ta", 0.411, 0.0003, 0.0332], ["N", 0.7862, 0.4999, 0.0716], ["N", 0.5577, 0.8983, 0.4362], ["O", 0.6846, 0.6938, 0.8463], ["O", 0.8193, 0.0348, 0.9347], ["La", 0.6475, 0.1225, 0.8292], ["O", 0.3882, 0.423, 0.3083], ["N", 0.1652, 0.3825, 0.4957], ["O", 0.0404, 0.5024, 0.2535], ["O", 0.9826, 0.4288, 0.655], ["O", 0.3348, 0.3629, 0.6841], ["O", 0.9127, 0.7659, 0.0312], ["O", 0.2162, 0.141, 0.6979], ["Ta", 0.3921, 0.3148, 0.1834], ["O", 0.7237, 0.0474, 0.619], ["O", 0.0361, 0.8333, 0.2624], ["N", 0.9366, 0.2853, 0.1567], ["N", 0.4613, 0.635, 0.0028], ["O", 0.2414, 0.6449, 0.1201]]}, "run_times": ["r²SCAN and HSE06 on the channel's crystal in our DFT code (8 atoms): 8 s on 16 vCPUs (Intel Xeon).", "melt, quench and vibrations of the glass with PET-MAD, 6 runs (93 atoms): 2,244 to 2,349 s each on 4 vCPUs (AMD EPYC).", "r²SCAN relaxation of the glass in our DFT code, 6 runs (93 atoms): 164 to 508 s each on 16 vCPUs (AMD EPYC, Intel Xeon).", "levels of the glass in our DFT code, once with HSE06 and twice with dielectric-dependent PBE0, 6 runs (93 atoms): 208 to 1,402 s each on 16 vCPUs (AMD EPYC, Intel Xeon).", "melt and quench of the insulator on the channel with PET-MAD, 10 runs (266 atoms): 954 to 1,816 s each on 16 vCPUs (AMD EPYC).", "r²SCAN relaxation of the stack in our DFT code, 10 runs (362 atoms): 222 to 765 s each on 16 vCPUs (Intel Xeon)."]}